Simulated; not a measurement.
{"formula": "Mn3Pt", "space_group": "I4/mmm", "property": "surface energy and work function", "of": {"face": "(0 0 1)", "terminations": ["MnPt, with 2 Mn at 1.91 Å beneath it as cut", "2 Mn, with MnPt at 1.91 Å beneath it as cut"]}, "method": {"name": "r²SCAN on a slab", "program": "dft", "known_error": "In our r²SCAN tests on four faces of Fe and Ni, work functions were 0.25 to 1.0 eV too low, and Fe's mean surface energy matched measurement; other magnets' are untested."}, "notes": ["The slab was started in the crystal's magnetic order, and no other was tried at the face.", "The surface stress is rough: in our test on one face of a metal, it went from 0.8 to 1.9 N/m with the mesh and the thickness.", "The moments are sizes, for each element's outermost atoms, however deep those lie. Each is within a sphere whose radius is about 0.4 of its atom's shortest bond, so a change in that bond at the face changes the value by that alone.", "The cut breaks 26.1 Mn–Mn (2.68 to 2.81 Å) and 26.1 Mn–Pt (2.71 to 2.78 Å) bonds per nm², for the two new faces together.", "The slab's two sides differ, so its energy and stress are their means, and any pair of numbers is in the order of the terminations.", "The slab is bare and stoichiometric. A learned potential (PET-OMat) chose its cut and starting positions, from which r²SCAN relaxed it, with its middle held. A reconstruction may have been missed, and no other thickness was tried.", "The values leave out spin–orbit coupling.", "The remaining notes are on the crystal's structure and ground state.", "r²SCAN can give a metal moments that are too large, or that the real one lacks, and can choose the wrong order.", "r²SCAN's large moments on Mn made several metals' volumes over 5% too large in our tests."], "caution": "The crystal's structure or ground state is in some doubt; see the notes after the results.", "values": {"mean_surface_energy_J_per_m2": 1.85, "work_function_eV": [4.05, 3.97], "mean_tensile_surface_stress_averaged_over_directions_N_per_m": 0.7, "outer_atoms_move_out_from_slab_middle_A": [{"Mn": 0.17, "Pt": -0.16}, {"Mn": -0.04}], "moment_within_spheres_of_topmost_atoms_μB": [{"Mn": 4.29}, {"Mn": 4.12}], "their_moment_within_spheres_in_the_crystal_μB": [{"Mn": 3.77}, {"Mn": 3.9}]}, "structure": {"cell": {"a": 3.914, "c": 7.632}, "sites": [["Mn", "2a", 0, 0, 0], ["Mn", "4d", 0, 0.5, 0.25], ["Pt", "2b", 0, 0, 0.5]], "relaxed_in": "r²SCAN", "starting_structure": "a calculated one from the Alexandria database", "slab": {"atoms": 24, "thickness_A": 11.4, "surface_cell": {"a": 3.81, "b": 8.02, "gamma": 90.0}}}, "ground_state": {"method": "r²SCAN", "program": "dft", "energy_above_hull_meV_per_atom": 0, "magnetic_order": "antiferromagnetic"}, "notes_on_the_results": {"notes": ["The remaining notes are on the crystal's structure and ground state.", "A non-collinear magnetic order, of which none was calculated, is likely to be lower.", "In its magnetic order, a distortion strains the crystal by up to 2.6% and shifts atoms by up to 0.05 Å, which is averaged out in the structure that is given."]}, "run_times": {"this_property": ["The learned potential PET-OMat, first guess at the structure, which DFT may not use (8 atoms): 13 s on 4 vCPUs (AMD EPYC).", "The learned potential PET-OMat, screening and relaxations of candidate slabs, 3 runs (at most 96 atoms): from 28 s (1 face) to 90 s (13 faces) on 16 vCPUs (AMD EPYC), summing to 2.5 min.", "r²SCAN relaxation in a fixed cell, 4 runs (spin-polarised, cell with vacuum): from 2.1 min (16 atoms, 100 k-points, 5 steps) to 3.9 min (40 atoms, 30 k-points, 5 steps) on 16 vCPUs (Intel Xeon), summing to 11 min.", "r²SCAN single point, 8 runs (spin-polarised): from 53 s (16 atoms, 225 k-points, cell with vacuum) to 5.2 min (40 atoms, 64 k-points, cell with vacuum) on 16 vCPUs, summing to 20 min.", "Together these used 8.9 vCPU-hours.", "These runs were for 4 cuts of its faces together."]}}